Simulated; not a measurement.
{"formula": "Mg2Ag7InSb2", "space_group": "Cmmm", "property": "orbital make-up of the electronic states", "method": {"name": "r²SCAN, with Löwdin's projections of the states", "program": "our DFT code", "known_error": "In our tests on 61 crystals, our DFT code and VASP agreed within 0.05 eV on a centre and 1 point on a share nine times in ten, but another choice of orbitals often changes a share by 10 to 60% of itself, and typically moves a centre by 0.1 eV, or by 0.3 for an early metal's d and 0.7 for a metal's p."}, "notes": ["Our DFT code projects the states on free atoms' orbitals, made orthogonal by Löwdin's method, and our own script averages over energy, so counts and shares are approximate.", "A shell's centre is the mean energy of the middle 80% of its filled states, over all its element's atoms, and its marks are the means around their 10% and 90% points. Its count includes its share of the bonds, so a formally empty shell has one too.", "Energies are from the Fermi level, and states are counted down to −12 eV, or −17 for In 5s, In 5p, Sb 5s and Sb 5p. A shell may have gaps between its marks, so its centre is a mean and needn't be a level. Weight in a distant band can pull a mark far out, and the centre too.", "Densities of states are of both spins, and are converged to about 5%, except beside narrow peaks and in dips. Those at the Fermi level are averaged over about 0.1 eV, so beside a steep edge they take in its tail.", "The rest of the states lies in shells that aren't named, such as most elements' outer s, or in no orbital, as between the atoms. Most metals' empty p shells aren't projected on, so their neighbours' counts and shares take in part of that weight.", "These states are calculated without spin–orbit coupling, which would split In 5p and Sb 5p."], "values": {"filled_shells": {"Ag 4d": {"electrons_per_atom": 9.8, "centre_eV": -4.97, "lower_mark_eV": -6.0, "upper_mark_eV": -3.9}, "In 5s": {"electrons_per_atom": 1.4, "centre_eV": -5.87, "lower_mark_eV": -8.1, "upper_mark_eV": -1.3}, "In 5p": {"electrons_per_atom": 2.5, "centre_eV": -3.36, "lower_mark_eV": -6.3, "upper_mark_eV": -0.6}, "Sb 5s": {"electrons_per_atom": 1.8, "centre_eV": -9.41, "lower_mark_eV": -10.6, "upper_mark_eV": -3.4}, "Sb 5p": {"electrons_per_atom": 4.3, "centre_eV": -2.94, "lower_mark_eV": -6.0, "upper_mark_eV": -0.5}}, "states_at_the_fermi_level_per_eV_per_atom": 0.2, "mean_states_per_eV_per_atom_in_ranges_from_the_fermi_level": {"−1.5 to 0 eV": 0.35, "−0.3 to 0 eV": 0.29, "0 to 0.3 eV": 0.14, "0 to 1.5 eV": 0.22}, "shares_at_the_fermi_level_percent": {"Sb 5p": 35, "In 5p": 14, "Ag 4d": 10, "In 5s": 6, "Sb 5s": 1, "the rest": 33}, "states_at_the_fermi_level_per_eV_per_atom_of_its_element": {"Ag 4d": 0.035, "In 5s": 0.15, "In 5p": 0.35, "Sb 5s": 0.018, "Sb 5p": 0.42}}, "structure": {"cell": {"a": 5.917, "b": 6.071, "c": 13.316}, "sites": [["Mg", "4k", 0, 0, 0.3156], ["Ag", "2a", 0, 0, 0], ["Ag", "4h", 0.2411, 0, 0.5], ["Ag", "8m", 0.25, 0.25, 0.1559], ["In", "2b", 0.5, 0, 0], ["Sb", "4l", 0, 0.5, 0.3146]], "relaxed_in": "r²SCAN", "starting_structure": "a calculated one from the Alexandria database"}, "ground_state": {"method": "r²SCAN", "program": "our DFT code", "energy_above_hull_meV_per_atom": 101, "magnetic_order": "none"}, "notes_on_the_results": {"notes": ["Within 1.5 eV of the Fermi level the density of states, per eV and atom and averaged over about 0.1 eV, is highest (0.40) at −1.15 eV. Within 1.5 eV of the Fermi level it is lowest (0.14) at +0.20 eV."]}, "run_times": {"this_property": ["Our DFT code, r²SCAN single point with density of states (12 atoms, 243 k-points, 1,280-point k-mesh for the density of states): 33 s on 16 vCPUs (AMD EPYC)."]}}